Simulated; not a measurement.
{"formula": "YbP2N4", "space_group": "Cc", "property": "relaxed structure and formation energy", "method": {"name": "r²SCAN", "program": "our DFT code", "known_error": "On compounds other than oxides and halides in our tests, it missed measured formation enthalpies by 0.06 eV per atom and volumes by 1.6% on average. Its competing phases and elements may have used any of our builds. Put on one zero, their energies agreed within 0.13 meV per atom in nine of ten, but about one magnetic run in fifty ended in another state."}, "notes": ["A learned potential took the relaxation's first steps, and DFT finished it. No distortion of lower symmetry was looked for, except any that an order of spins or orbitals brings, so the crystal may be unstable against one.", "The values with spin–orbit coupling rest on a further run, with no atom moved. All the others leave it out. In our tests on six compounds, our DFT code and VASP differed by 0.01 eV per atom on average in the coupling's effect on the formation energy.", "The hull is built from a list of measured and predicted phases of these elements, in the same method. Most of those were relaxed by a learned potential and then loosely by DFT, which in a few left the potential's cell as it was.", "A label such as P1 counts that element's sites, in the structure's order.", "The formation energy is relative to fcc Yb, black P (measured enthalpies usually start from red P or else from white P, which lies higher) and N₂ molecules.", "Our list of phases has no other structure of this formula, so none was compared.", "r²SCAN binds trivalent Yb too weakly, by about 0.6 eV for each Yb atom beyond its usual error, and divalent YbCl₂ by 0.4, in our tests against measurement.", "With spin–orbit coupling a gap in r²SCAN is usually too narrow, so it needn't be nearer the real one than the gap without."], "values": {"formation_energy_eV_per_atom": -0.932, "energy_above_hull_meV_per_atom": 0, "cohesive_energy_eV_per_atom": 4.92, "band_gap_eV": 0.92, "gap_is_direct": true, "least_direct_gap_eV": 0.92, "density_g_per_cm3": 5.99, "volume_Å3_per_atom": 11.53, "magnetic_order": "none", "formation_energy_with_spin_orbit_eV_per_atom": -0.919, "band_gap_with_spin_orbit_eV": 0.49, "least_direct_gap_with_spin_orbit_eV": 0.51, "dimensions_of_bonding": 3, "is_polar": true, "nearest_neighbours_Å": {"P–N": 1.62, "Yb–N": 2.36}, "neighbours": {"Yb": "9 N (7 at 2.36 to 2.76 and 2 at 3.22 to 3.23 Å) and 3 P (1 at 2.86, 1 at 3.06 and 1 at 3.19 Å) [2 more P at 3.29 to 3.32 Å]", "P1": "4 N at 1.62 to 1.67 Å and 1 Yb at 2.86 Å", "P2": "4 N (2 at 1.62, 1 at 1.64 and 1 at 1.67 Å)", "N1": "2 P at 1.62 Å (144° apart) and 1 Yb at 2.63 Å", "N2": "2 P at 1.64 and 1.65 Å (111° apart) and 2 Yb at 2.50 and 2.67 Å", "N3": "2 P at 1.62 and 1.64 Å (117° apart) and 2 Yb at 2.36 and 2.76 Å", "N4": "2 P at 1.67 Å (111° apart) and 3 Yb (1 at 2.49, 1 at 2.59 and 1 at 3.22 Å)"}, "shortest_distances_of_other_pairs_Å": {"Yb–Yb": 3.87}, "lowest_mixture_of_other_formulas": [{"formula": "P3N5", "space_group": "C2/c", "share_of_atoms": 0.571, "formation_energy_eV_per_atom": -0.421, "structure_is_from": "the Materials Project"}, {"formula": "Yb2PN3", "space_group": "Cmce", "share_of_atoms": 0.429, "formation_energy_eV_per_atom": -1.3, "structure_is_by_analogy": true}], "energy_above_that_mixture_meV_per_atom": -134}, "structure": {"cell": {"a": 6.844, "b": 11.388, "c": 5.325, "beta": 128.93}, "sites": [["Yb", "4a", 0, 0.1287, 0], ["P", "4a", 0.0138, 0.4779, 0.121], ["P", "4a", 0.3074, 0.186, 0.7774], ["N", "4a", 0.0237, 0.2346, 0.581], ["N", "4a", 0.1883, 0.4924, 0.0103], ["N", "4a", 0.2694, 0.0609, 0.896], ["N", "4a", 0.4004, 0.1587, 0.5579]], "relaxed_in": "r²SCAN", "before_relaxation": {"source": "a guess, made by putting other elements into another crystal's structure, and relaxing or resizing it with learned potentials", "space_group": "Cc", "cell": {"a": 6.919, "b": 11.443, "c": 5.308, "beta": 129.91}, "sites": [["Yb", "4a", 0, 0.1311, 0], ["P", "4a", 0.0111, 0.4783, 0.1335], ["P", "4a", 0.3055, 0.1856, 0.7851], ["N", "4a", 0.0236, 0.2351, 0.5915], ["N", "4a", 0.185, 0.4918, 0.0265], ["N", "4a", 0.2682, 0.0616, 0.9041], ["N", "4a", 0.3954, 0.1572, 0.5653]]}}, "notes_on_the_results": {"notes": ["Through its 9 N, Yb shares a face with 1 P, edges with 4 Yb and 4 P, and corners with 4 Yb and 7 P. Through its 4 N, P1 shares a face with 1 Yb, an edge with 1 Yb, and corners with 4 Yb and 4 P (P–N–P 111 to 117°). Through its 4 N, P2 shares edges with 3 Yb, and corners with 3 Yb and 4 P (P–N–P 111 to 144°).", "The relaxed crystal is itself among the listed phases, one built by analogy with a form of LaP₂N₄.", "No moments survive from a start with parallel spins.", "The band gap is direct, at a point near k = (0, 0.11, 0). The valence bands are as high at a point near k = (0.47, 1, −0.12), to within 0.01 eV. r²SCAN puts ytterbium's filled 4f states too high, so the real gap may be much wider than r²SCAN's. Here k is in the reciprocal axes of the conventional cell."]}, "run_times": {"relaxation_and_ground_state": ["The learned potential PET-MAD, first guess at the structure, which DFT may not use (14 atoms): 19 s on 4 vCPUs (AMD EPYC).", "Our DFT code, r²SCAN single point, 3 runs (14 atoms): from 18 s (75 k-points) to 53 s (245 k-points) on 4 vCPUs (Intel Xeon), summing to 1.9 min.", "Our DFT code, r²SCAN single point (14 atoms, 288 k-points): 22 s on 16 vCPUs (Intel Xeon).", "Our DFT code, r²SCAN relaxation (14 atoms, 120 k-points, 7 steps): 44 s on 16 vCPUs (Intel Xeon).", "Our DFT code, r²SCAN single point with band energies (14 atoms, 144 k-points, bands at 231 k-points): 22 s on 16 vCPUs (Intel Xeon).", "Our DFT code, r²SCAN single point with band energies, 2 runs (14 atoms, 144 k-points): 40 s (bands at 20 k-points) and 42 s (bands at 9 k-points) on 4 vCPUs (Intel Xeon).", "Our DFT code, r²SCAN+SOC single point with band energies, 2 runs (14 atoms, 75 k-points): 18 s (bands at 13 k-points) and 33 s (with a search for the band edges over many further k-points) on 16 vCPUs (Intel Xeon).", "Together these used 51 vCPU-minutes."]}}